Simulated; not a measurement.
{"formula": "Mg2ZnSe2S", "space_group": "Cmc2_1", "property": "point defect", "of": {"defect": "Mg vacancy"}, "method": {"name": "HSE06 supercell at one k-point, with the atoms held where r²SCAN left them after a search in PBEsol, and corrected for its size", "program": "VASP 6.6.1, with our DFT code for the band gap and the permittivities, and pydefect 0.10.1 for the correction", "known_error": "This sort of defect wasn't checked systematically, but donors' levels deeper than 0.1 eV were 0.3 eV from measured ones on average, and anion vacancies' 0.5 eV; it binds localised holes less deeply than our study in r²SCAN, by up to 2 eV in the widest gaps."}, "notes": ["Charges from +4 to −2 were calculated, in a supercell of 48 atoms whose images lie 9.6 Å apart. There, at one mean-value k-point, away from Γ, VASP relaxed 54 defect structures with PBEsol, and then, with r²SCAN, the best at each charge that the defect held. A relaxation stops, often at its first step in the second functional, once it is predicted to gain under 4 meV more in the first or 8 meV in the second, and that gain is counted. One that runs out of steps may have up to 50 meV left. The size correction (after Kumagai and Oba) uses a static permittivity of 7.2 to 7.8 by axis.", "At a charge of 0 or above, the vacancy's holes can bond the anions around it in many ways. So further starting structures brought those anions together, or moved one towards the empty site. The most promising new structures, if any, were also relaxed in r²SCAN, and count where it finds them clearly lower. A still lower one isn't ruled out.", "The remaining notes are on the crystal's structure and ground state.", "The gap in r²SCAN is typically 20 to 30% too narrow, by our tests."], "caution": "Some of these results are doubtful; see the notes after them.", "values": {"host_band_gap_eV": 3.53, "stable_charges": [2, 0, -1, -2], "transition_levels": [{"charges": "+2/0", "above_valence_band_eV": 1.03, "below_conduction_band_eV": 2.51}, {"charges": "0/-1", "above_valence_band_eV": 1.21, "below_conduction_band_eV": 2.32}, {"charges": "-1/-2", "above_valence_band_eV": 1.48, "below_conduction_band_eV": 2.05}]}, "structure": {"cell": {"a": 12.335, "b": 7.063, "c": 6.575}, "sites": [["Mg", "8b", 0.1598, 0.1744, 0], ["Zn", "4a", 0, 0.3483, 0.4813], ["Se", "8b", 0.1596, 0.1752, 0.6086], ["S", "4a", 0, 0.3472, 0.1233]], "relaxed_in": "r²SCAN", "starting_structure": "a calculated one from the Alexandria database"}, "ground_state": {"method": "r²SCAN", "program": "our DFT code", "energy_above_hull_meV_per_atom": 30, "magnetic_order": "none"}, "notes_on_the_results": {"notes": ["VASP then ran HSE06 on seven of the defect's structures and on the perfect cell, with the atoms held. Those are the states that were stable in r²SCAN or might become so, and the hybrid hasn't tested any other charge. The valence-band top is the perfect cell's highest level, moved by r²SCAN's step from its k-point to the true top, and the gap of 3.5 eV is HSE06's by our DFT code.", "As the Fermi level rises through the gap, the defect's charge goes from +2 to 0, then −1, then −2. (+2/0) lies 1.03 eV above the valence-band top and 2.51 eV below the conduction-band bottom. It takes more than one electron at once (negative U), and there the charge +1 lies 0.42 eV higher. (0/−1) lies 1.21 eV above the valence-band top and 2.32 eV below the conduction-band bottom. (−1/−2) lies 1.48 eV above the valence-band top and 2.05 eV below the conduction-band bottom.", "Counting from the valence-band top, the study from r²SCAN's energies, in the same gap, has (+2/−1) unsettled at 0.87 eV; (−1/−2) at 1.94 eV. That study's energy at a charge of −1 isn't plain r²SCAN's, whose self-interaction tends to spread a carrier. The trapped hole's energy is taken from its orbital, as calculated in the same structure without that carrier.", "At a charge of −2, its nearest S (at first 2.46 Å away) moves about 0.05 Å inwards, and its 3 nearest Se (at first 2.57 Å away) move about 0.05 Å inwards. At a charge of −1, with one unpaired electron and 70% of the atoms' spin on one Se, its nearest S (at first 2.46 Å away) moves about 0.05 Å inwards, and its 3 nearest Se (at first 2.57 Å away) move by up to 0.1 Å outwards and 0.2 Å inwards. At a charge of 0, one Se atom nearby moves 1.2 Å towards the site, and then has 1 Se at 2.46 Å, 1 Zn at 2.58 Å and 1 Mg at 2.73 Å. At a charge of +2, one Se atom nearby moves 3.2 Å, into the empty site, and then has 1 S at 2.50 Å and 2 Se at 2.58 Å.", "With self-interaction taken out, the study in r²SCAN traps a hole 1.94 eV from the valence-band top, at a charge of −1. Methods can differ by half an eV or more on such a carrier, even on one structure.", "At a charge of +2 it has in effect become Se on Mg's site beside a vacancy of Se. No barrier to that change was calculated, so a plain vacancy may persist, with other levels. Only the nearest neighbours are listed, so longer bonds may be left out.", "HSE06 often makes so wide a gap too narrow, by a few tenths of an eV or, in the widest, by over 2 eV, so levels may lie further from one edge or both than is given, and one just inside the true gap may be missed."]}, "run_times": {"this_property": ["Our DFT code, r²SCAN single point (12 atoms, 36 k-points): 10 s on 4 vCPUs (AMD EPYC).", "Our DFT code, HSE06 single point (12 atoms, 3×3×3 k-mesh): 38 s on 16 vCPUs (AMD EPYC).", "Our DFT code, r²SCAN single point with band energies (12 atoms, 64 k-points, bands at 4 k-points): 14 s on 4 vCPUs (AMD EPYC).", "Our DFT code, r²SCAN DFPT Γ-point phonons, permittivity and Born charges with their ground state (12 atoms, 36 k-points, further k-points of its own for the field's response): 40 s on 16 vCPUs (AMD EPYC).", "pydefect, finite-size charge corrections, 61 runs: 2 to 5 s each on 4 vCPUs (AMD EPYC), summing to 3.0 min.", "Its runs, timed or not, include those on the perfect crystal, and the semilocal search for the defect's structures."]}}